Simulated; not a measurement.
{"formula": "YPt5Al2", "space_group": "I4/mmm", "property": "Raman spectrum", "method": {"name": "harmonic modes at Γ, from force constants by perturbation theory in r²SCAN", "program": "The DFT code, with our own scripts for the modes and their symmetries", "known_error": "In our tests on 8 metals, half of 23 measured Raman lines were met within 2.1%, but three were 13 to 15% off."}, "notes": ["The lines' areas aren't calculated.", "The k-points can move a metal's low modes far: in our tests a denser mesh raised one by half in one metal, and made a large imaginary one real in another.", "The values leave out spin–orbit coupling."], "caution": "Some of these results are doubtful; see the notes after them.", "values": {"lines_allowed_by_symmetry": 6, "strongest_line_cm-1": null, "strongest_line_percent_of_area": null, "strongest_line_efficiency_1e-9_per_cm_per_sr": null, "total_efficiency_1e-9_per_cm_per_sr": null, "lines": [{"frequency_cm-1": 73, "symmetry": "Eg", "kinetic_energy_and_motion": "Pt 100%"}, {"frequency_cm-1": 98, "symmetry": "B1g", "kinetic_energy_and_motion": "Pt 100%"}, {"frequency_cm-1": 122, "symmetry": "A1g", "kinetic_energy_and_motion": "Pt 100%"}, {"frequency_cm-1": 136, "symmetry": "Eg", "kinetic_energy_and_motion": "Pt 97%"}, {"frequency_cm-1": 282, "symmetry": "A1g", "kinetic_energy_and_motion": "Al 100%"}, {"frequency_cm-1": 350, "symmetry": "Eg", "kinetic_energy_and_motion": "Al 96%"}], "optical_modes_by_where_symmetry_allows_them": {"Raman": "2A1g + B1g + 3Eg", "infrared": "3A2u + 4Eu", "neither Raman nor infrared": "B2u"}}, "structure": {"cell": {"a": 4.092, "c": 15.086}, "sites": [["Y", "2a", 0, 0, 0], ["Pt", "2b", 0, 0, 0.5], ["Pt", "8g", 0, 0.5, 0.1443], ["Al", "4e", 0, 0, 0.2522]], "relaxed_in": "r²SCAN", "starting_structure": "a calculated one from the Materials Cloud three-dimensional crystals database, as copied in the data set Massive Atomic Diversity"}, "ground_state": {"method": "r²SCAN", "program": "dft", "energy_above_hull_meV_per_atom": 0, "magnetic_order": "none"}, "notes_on_the_results": {"notes": ["In r²SCAN the crystal has no gap, so any laser would be in resonance.", "A separate calculation of its harmonic spectrum, by frozen waves, found no imaginary mode at its own wavevectors."]}, "run_times": {"this_property": ["r²SCAN DFPT Γ-point phonons with their ground state (8 atoms, 800 k-points): 15 min on 16 vCPUs (AMD EPYC)."]}}